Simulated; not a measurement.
{"formula": "Ba3Fe2O5Br2", "space_group": "I2_13", "property": "magnetic ordering temperature, exchange couplings and magnons", "method": {"name": "r²SCAN linear response, with a classical Monte Carlo", "program": "The DFT code and UppASD 6.0.2", "known_error": "On insulators it came within a fifth of the measured ordering temperature for 10 of 16 in our first test, but within a quarter for only 3 of 11 in a second, where it gave 0.5 to 5 times the measured one."}, "notes": ["The spins are turned slightly, with all the electrons free to relax, and the energy is mapped on E = −Σ J e·e over pairs of unit vectors, so a positive J favours parallel spins.", "The magnons are from linear spin-wave theory without anisotropy.", "The response is on a k-mesh of 27 points, with 492 empty bands and a smearing of 0.05 eV.", "The response leaves out the U with which the crystal was relaxed.", "The Curie–Weiss temperature is much rougher than an ordering temperature, and can have the wrong sign where couplings compete.", "A coupling's neighbours are the number of such pairs that an atom of its first site has, on average.", "With the same couplings, quantum spins S would have mean-field and Curie–Weiss temperatures (S + 1)/S times as large as these classical ones.", "For Cr, Mn, Fe and Ni, r²SCAN's couplings are about 1.1 to 1.7 times too strong (judging by Alaei et al., arXiv:2504.15764). Classical spins order too low, which partly hides that in the temperature.", "An element's sites are numbered as they come in the structure.", "The remaining notes are on the crystal's structure and ground state.", "In our tests on oxides, the gap in r²SCAN with a U missed measured ones by 0.5 eV on average, and was about as often too wide as too narrow.", "r²SCAN+U can choose the wrong magnetic order, or give one to a crystal that really has none."], "values": {"neel_temperature_K": 597, "mean_field_temperature_K": 1150, "curie_weiss_temperature_K": -1120, "model_keeps_the_order": true, "magnon_bandwidth_meV": 128, "fastest_magnon_speed_km_per_s": 40, "mean_spins_with_what_they_induce_μB": {"Fe": 4.68}, "chief_couplings": [{"pair": "Fe–Fe", "distance_Å": 3.67, "neighbours": 3, "spins": "opposed", "J_meV": -98.1}, {"pair": "Fe–Fe", "distance_Å": 6.24, "neighbours": 6, "spins": "parallel", "J_meV": 0.7}, {"pair": "Fe–Fe", "distance_Å": 8.81, "neighbours": 6, "spins": "parallel", "J_meV": -0.04}]}, "structure": {"cell": {"a": 10.095}, "sites": [["Ba", "12b", 0.4039, 0, 0.25], ["Fe", "8a", 0.095, 0.095, 0.095], ["O", "8a", 0.4896, 0.4896, 0.4896], ["O", "12b", 0.1367, 0, 0.25], ["Br", "8a", 0.3087, 0.3087, 0.3087]], "relaxed_in": "r²SCAN+U (U = 2.5 eV on Fe)", "starting_structure": "a measured one from the Crystallography Open Database"}, "ground_state": {"method": "r²SCAN+U", "program": "dft", "energy_above_hull_meV_per_atom": 0, "magnetic_order": "antiferromagnetic"}, "notes_on_the_results": {"notes": ["In this calculation it is an insulator. The moment on O1 (0.23 μB) counts as induced, and not as a spin.", "All of one atom's couplings add up to: Fe +298 meV. In such a sum each counts as positive where it favours this order. The model fades them out between 7 and 14 Å, and each sum is of the faded ones, though the chief couplings are given whole. In the model, parallel spins lie 294 meV per spin above this order, with the structure held.", "In the model this order is stable against every small turn, so no spiral, canting or other order lies lower."]}, "run_times": {"this_property": ["r²SCAN single point (48 atoms, 3×3×3 k-mesh, spin-polarised, light settings): 14 s on 16 vCPUs (AMD EPYC).", "r²SCAN single point with exchange couplings (48 atoms, 3×3×3 k-mesh, spin-polarised): 6.0 min on 32 vCPUs (AMD EPYC).", "UppASD, classical Heisenberg Monte Carlo temperature scan with the model's ground state and spin waves (8 spins and 332 couplings per cell, supercells of some thousands of spins): 31 s on 16 vCPUs (AMD EPYC).", "Together these used 3.4 vCPU-hours."]}}